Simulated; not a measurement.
{"formula": "CuGeO3", "space_group": "Pmma", "property": "the electronic and static permittivities, Born charges and optical vibrations at Γ", "method": {"name": "the dielectric response, starting from the crystal as relaxed in r²SCAN", "program": "our DFT code", "run_in": "PBEsol+U", "as_run": ["Perturbation theory here doesn't take r²SCAN with spin, so the crystal was relaxed again in PBEsol+U, with a U of 7 eV on Cu. Its cell is then 0.7% smaller, and its gap on the k-mesh is 2.11 eV."], "in_general": "Perturbation theory gives the electronic permittivity and Born charges, without dispersion corrections. Where it can't take the ground state's functional, the crystal is relaxed in another. Harmonic vibrations give the ions' part. Against measurements, r²SCAN's electronic permittivity was typically 5% off (HSE06's 2%), at worst 31% high or 66% low, and the top frequency 3%. Across 120 crystals, r²SCAN's static permittivity was typically 4% off below 20, and 21% above. Our DFT code gives the electrons' response and force constants. A repeat uses VASP. Our own scripts take slopes where VASP gives only forces or Berry phases, impose symmetry and sum rules, find the modes, and apply Gonze and Lee's formulas.", "caveats": ["In our tests on other crystals, without a U, PBEsol's electronic permittivity was typically 10% above measurement, and more at narrow gaps."]}, "notes": ["Our DFT code calculated the response to a field and the vibrations at Γ by perturbation theory in PBEsol+U, for the relaxed crystal, in its magnetic order."], "structure": {"cell": {"a": 8.505, "b": 2.949, "c": 4.845}, "sites": [["Cu", "2a", 0, 0, 0], ["Ge", "2f", 0.25, 0.5, 0.4207], ["O", "2e", 0.25, 0, 0.6258], ["O", "4j", 0.0818, 0.5, 0.2136]], "relaxed_in": "r²SCAN", "starting_structure": "a measured one from the Crystallography Open Database"}, "values": {"electronic_permittivity": 4.12, "static_permittivity": 7.7, "refractive_index": 2.031, "birefringence": 0.246, "lowest_optical_vibration_at_Γ_in_cm⁻¹": 33, "highest_vibration_at_Γ_without_the_longitudinal_shift_in_cm⁻¹": 837, "highest_vibration_at_Γ_with_the_longitudinal_shift_in_cm⁻¹": 837}, "notes_on_the_results": {"notes": ["Perturbation theory here doesn't take r²SCAN with spin, so the crystal was relaxed again in PBEsol+U, with a U of 7 eV on Cu. Its cell is then 0.7% smaller, and its gap on the k-mesh is 2.11 eV. In our tests on other crystals, without a U, PBEsol's electronic permittivity was typically 10% above measurement, and more at narrow gaps.", "Electronic permittivity ε∞, with the ions held: 3.84 along a, 4.77 along b and 3.76 along c, with a mean of 4.12. Well below the gap and above the vibrations, the mean gives a refractive index of 2.031, and the birefringence is 0.246. Light that passes straight through the layers has indices of 1.958 and 2.185, which differ by 0.227.", "Born charges in e, as means over directions: Cu +1.90 (principal values +1.30, +1.93 and +2.46), Ge +3.35 (principal values +2.76, +3.59 and +3.71), O1 −1.87 (principal values −2.62, −1.62 and −1.37), O2 −1.69 (principal values −2.31, −1.72 and −1.05).", "Static permittivity, with the ions free and the cell held: 8.63 along a, 7.72 along b and 6.68 along c, with a mean of 7.68. Of the 3.55 that the ions add to the mean, 0.65 comes from the vibration at 523 cm⁻¹ (kinetic energy 73% O and 25% Cu), 0.62 from that at 192 cm⁻¹ (58% O and 39% Cu) and 0.36 from that at 269 cm⁻¹ (75% O and 23% Cu). The lowest vibration that adds 0.1 or more is at 33 cm⁻¹ (63% Cu and 29% O), and adds 0.12. The polar vibrations' mean frequency, weighted by what each adds and taken over inverse squares, is 146 cm⁻¹.", "Optical vibrations at Γ, without the longitudinal shift, run from 33 to 837 cm⁻¹, and number 27. The lowest one's kinetic energy is 63% Cu and 29% O, and the highest one's 86% O and 14% Ge. With the field that a long polar wave brings, the polar vibrations reach 833 cm⁻¹ at most, so the highest frequency is still the 837 of one that isn't polar."]}, "run_times": {"this_calculation": ["Our DFT code, PBEsol+U single point, 4 runs (20 atoms, spin-polarised): from 14 s (24 k-points, light settings) to 32 s (36 k-points) on 4 vCPUs (Intel Xeon), summing to 89 s.", "Our DFT code, PBEsol+U search for the lowest filling of the orbitals, 2 runs (20 atoms, 12 k-points, spin-polarised, light settings): 12 to 15 s each on 4 vCPUs (Intel Xeon).", "Our DFT code, PBEsol+U relaxation, 2 runs (20 atoms, spin-polarised): 46 s (180 k-points, 2 steps) and 69 s (36 k-points, 9 steps) on 16 vCPUs (Intel Xeon).", "Our DFT code, PBEsol+U single point with band energies, 3 runs (20 atoms, 180 k-points, spin-polarised): from 30 s (bands at 69 k-points) to 41 s (bands at 22 k-points) on 16 vCPUs (Intel Xeon), summing to 1.7 min.", "Our DFT code, PBEsol+U DFPT Γ-point phonons, permittivity and Born charges with their ground state (20 atoms, 72 k-points, 288-point k-mesh for the field's response in a reduced basis, spin-polarised): 30 min on 16 vCPUs (Intel Xeon).", "Together these used 9.2 vCPU-hours."]}}